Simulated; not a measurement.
{"formula": "LaAgSe2", "space_group": "R-3m", "property": "relaxed structure and formation energy", "method": {"name": "r²SCAN+rVV10", "program": "dft"}, "notes": ["A learned potential took the relaxation's first steps, and DFT finished it. No distortion of lower symmetry was looked for, except any that an order of spins or orbitals brings, so the crystal may be unstable against one.", "The hull is built from a list of measured and predicted phases of these elements, in the same method. Most of those were relaxed by a learned potential and then loosely by DFT, which in a few left the potential's cell as it was.", "In our tests the cohesive energies of 22 transition metals missed by 0.4 eV per atom on average, and a compound carries its elements' errors in proportion.", "The formation energy is relative to fcc Ag, double hcp La and trigonal Se.", "r²SCAN+rVV10 puts Cu's and Ag's filled d levels too high, so such a compound's gap is typically 0.6 to 1.1 eV too narrow, and can close."], "structure": {"cell": {"a": 4.384, "c": 18.464}, "sites": [["Ag", "3a", 0, 0, 0], ["La", "3b", 0, 0, 0.5], ["Se", "6c", 0, 0, 0.2537]], "relaxed_in": "r²SCAN+rVV10", "before_relaxation": {"source": "a calculated one from the Alexandria database", "space_group": "R-3m", "cell": {"a": 4.418, "c": 18.623}, "sites": [["Ag", "3a", 0, 0, 0], ["La", "3b", 0, 0, 0.5], ["Se", "6c", 0, 0, 0.2527]]}}, "values": {"formation_energy_eV_per_atom": -1.449, "energy_above_hull_meV_per_atom": 85, "cohesive_energy_eV_per_atom": 4.65, "band_gap_eV": 2.16, "gap_is_direct": false, "least_direct_gap_eV": 2.3, "density_g_per_cm3": 6.56, "volume_Å3_per_atom": 25.61, "magnetic_order": "none", "dimensions_of_bonding": 3, "is_polar": false, "nearest_neighbours_Å": {"Ag–Se": 2.93, "La–Se": 3.0}, "neighbours": {"Ag": "6 Se at 2.93 Å [AgSe₆ octahedron, angles 83 to 97°]", "La": "6 Se at 3.00 Å [LaSe₆ octahedron, angles 86 to 94°]", "Se": "3 Ag at 2.93 Å and 3 La at 3.00 Å"}, "shortest_distances_of_other_pairs_Å": {"Ag–La": 3.98}, "lowest_mixture_of_other_formulas": [{"formula": "La10Se19", "space_group": "P4_2/n", "share_of_atoms": 0.725, "formation_energy_eV_per_atom": -2.102, "structure_is_from": "the Materials Project"}, {"formula": "Ag", "share_of_atoms": 0.2}, {"formula": "Ag2Se", "space_group": "P2_12_12_1", "share_of_atoms": 0.075, "formation_energy_eV_per_atom": -0.125, "structure_is_from": "the Materials Project"}], "energy_above_that_mixture_meV_per_atom": 85}, "notes_on_the_results": {"notes": ["Through its 6 Se, Ag shares edges with 6 Ag and 6 La, and corners with 6 La. Through its 6 Se, La shares edges with 6 Ag and 6 La, and corners with 6 Ag.", "Another structure of this formula, one built by analogy with a form of LaCuSe₂, in space group P2_1/c, lies 85 meV per atom below the crystal. That structure has a formation energy of −1.533 eV per atom and 24.9 Å³ per atom, and is listed with 16 atoms in its primitive cell. On its own mesh of k-points, that structure's gap is 1.3 eV in r²SCAN+rVV10.", "No moments survive from a start with parallel spins.", "The band gap is indirect, from a point near k = (0, 0.23, 0.48) to the zone-boundary point k = (0, 0.5, 1). The least direct gap lies at a point near k = (0.01, 0.26, 0.61). Here k is in the reciprocal axes of the conventional cell."], "on_the_method": {"known_error": "On compounds with a large volume per atom in our tests, it missed measured formation enthalpies by 0.06 eV per atom and volumes by 1.7% on average. Its competing phases and elements may have used any of our builds. Put on one zero, their energies agreed within 0.13 meV per atom in nine of ten, but about one magnetic run in fifty ended in another state."}}, "run_times": {"relaxation_and_ground_state": ["The learned potential PET-MAD, first guess at the structure, which DFT may not use (4 atoms): 12 s on 4 vCPUs (AMD EPYC).", "r²SCAN+rVV10 single point, 2 runs (4 atoms): 8 s (108 k-points, spin-polarised) and 9 s (392 k-points) on 4 vCPUs (Intel Xeon).", "r²SCAN+rVV10 relaxation (4 atoms, 108 k-points, 6 steps): 14 s on 4 vCPUs (Intel Xeon).", "r²SCAN+rVV10 single point with band energies, 4 runs (4 atoms, 108 k-points): from 5 s (bands at 12 k-points) to 11 s (bands at 82 k-points) on 4 vCPUs (Intel Xeon), summing to 33 s.", "Together these used 5.1 vCPU-minutes."]}}